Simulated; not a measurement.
{"formula": "La3Ir2Sn4", "space_group": "C2/m", "property": "relaxed structure and formation energy", "method": {"name": "r²SCAN", "program": "dft", "known_error": "On alloys and other crystals with few anions or none in our tests, it missed measured formation enthalpies by 0.05 eV per atom and volumes by 1.5% on average. Its competing phases and elements may have used any of our builds. Put on one zero, their energies agreed within 0.13 meV per atom in nine of ten, but about one magnetic run in fifty ended in another state."}, "notes": ["A learned potential took the relaxation's first steps, and DFT finished it. No distortion of lower symmetry was looked for, except any that an order of spins or orbitals brings, so the crystal may be unstable against one.", "The values with spin–orbit coupling rest on a further run, with no atom moved. All the others leave it out.", "The hull is built from a list of measured and predicted phases of these elements, in the same method. Most of those were relaxed by a learned potential and then loosely by DFT, which in a few left the potential's cell as it was.", "In our tests the cohesive energies of 22 transition metals missed by 0.4 eV per atom on average, and a compound carries its elements' errors in proportion.", "The states at the Fermi level are averaged over about 0.1 eV.", "A label such as La1 counts that element's sites, in the structure's order.", "The formation energy is relative to double hcp La, fcc Ir and grey Sn.", "Our list of phases has no other structure of this formula, so none was compared.", "r²SCAN puts grey tin, the reference for Sn, about 0.1 eV per atom too far below white tin, the metal (against the real difference in Mehl et al., arXiv:2010.07168). So a metal's formation energy can be about 0.1 eV too high for each Sn atom, as our fit to measured intermetallics also finds, with a wide scatter. That changes its energy above the hull only where elemental Sn is a competing phase."], "structure": {"cell": {"a": 11.909, "b": 4.627, "c": 8.937, "beta": 106.56}, "sites": [["La", "2a", 0, 0, 0], ["La", "4i", 0.3724, 0, 0.313], ["Ir", "4i", 0.2987, 0, 0.6214], ["Sn", "4i", 0.095, 0, 0.392], ["Sn", "4i", 0.2948, 0, 0.9206]], "relaxed_in": "r²SCAN", "before_relaxation": {"source": "a calculated one from the Alexandria database", "space_group": "C2/m", "cell": {"a": 11.801, "b": 4.671, "c": 8.953, "beta": 106.48}, "sites": [["La", "2a", 0, 0, 0], ["La", "4i", 0.3714, 0, 0.3118], ["Ir", "4i", 0.3007, 0, 0.6198], ["Sn", "4i", 0.0914, 0, 0.3914], ["Sn", "4i", 0.2942, 0, 0.92]]}}, "values": {"formation_energy_eV_per_atom": -0.786, "energy_above_hull_meV_per_atom": 62, "cohesive_energy_eV_per_atom": 5.13, "band_gap_eV": 0.0, "states_at_fermi_level_per_eV_per_atom": 0.52, "unenhanced_sommerfeld_coefficient_mJ_per_K2_per_mol_of_atoms": 1.23, "density_g_per_cm3": 8.98, "volume_Å3_per_atom": 26.22, "magnetic_order": "none", "formation_energy_with_spin_orbit_eV_per_atom": -0.782, "band_gap_with_spin_orbit_eV": 0.0, "states_at_fermi_level_with_spin_orbit_per_eV_per_atom": 0.52, "dimensions_of_bonding": 3, "is_polar": false, "nearest_neighbours_Å": {"Ir–Sn": 2.66, "La–Ir": 3.12, "La–Sn": 3.29}, "neighbours": {"La1": "8 Sn (4 at 3.29, 2 at 3.36 and 2 at 3.77 Å)", "La2": "4 Ir (1 at 3.12, 2 at 3.24 and 1 at 3.79 Å), 8 Sn (3 at 3.36, 4 at 3.44 and 1 at 3.57 Å) and 1 La at 3.82 Å", "Ir": "4 Sn (2 at 2.66 and 2 at 2.69 Å), 4 La (1 at 3.12, 2 at 3.24 and 1 at 3.79 Å) and 2 Ir at 3.16 Å", "Sn1": "3 Ir (2 at 2.66 and 1 at 2.69 Å), 6 La (1 at 3.36, 4 at 3.44 and 1 at 3.57 Å) and 1 Sn at 3.37 Å", "Sn2": "1 Ir at 2.69 Å, 2 Sn at 3.06 Å and 6 La (2 at 3.29, 3 at 3.36 and 1 at 3.77 Å)"}, "lowest_mixture_of_other_formulas": [{"formula": "LaIrSn", "space_group": "P-62m", "share_of_atoms": 0.556, "formation_energy_eV_per_atom": -0.883, "structure_is_from": "the Materials Project"}, {"formula": "La2IrSn4", "space_group": "Pnma", "share_of_atoms": 0.259, "formation_energy_eV_per_atom": -0.782, "structure_is_by_analogy": true}, {"formula": "La2Sn3", "space_group": "P-1", "share_of_atoms": 0.185, "formation_energy_eV_per_atom": -0.837, "structure_is_from": "the Materials Project"}], "energy_above_that_mixture_meV_per_atom": 62}, "notes_on_the_results": {"notes": ["No lower state came from starting with parallel or opposed spins."]}, "run_times": {"relaxation_and_ground_state": ["The learned potential PET-MAD, first guess at the structure, which DFT may not use (9 atoms): 16 s on 4 vCPUs (AMD EPYC).", "r²SCAN single point, 4 runs (9 atoms): from 15 s (160 k-points, light settings) to 18 s (50 k-points, spin-polarised) on 4 vCPUs (AMD EPYC), summing to 67 s.", "r²SCAN single point, 9 runs: from 10 s (9 atoms, 162 k-points, spin-polarised, light settings) to 32 s (18 atoms, 96 k-points, spin-polarised, light settings) on 16 vCPUs, summing to 2.6 min.", "r²SCAN relaxation (9 atoms, 192 k-points, 6 steps): 18 s on 16 vCPUs (AMD EPYC).", "r²SCAN single point with band energies (9 atoms, 200 k-points, bands at 282 k-points): 17 s on 16 vCPUs (AMD EPYC).", "r²SCAN single point with density of states (9 atoms, 100 k-points, 800-point k-mesh for the density of states): 14 s on 16 vCPUs (AMD EPYC).", "r²SCAN+SOC single point with density of states (9 atoms, 100 k-points, 800-point k-mesh for the density of states): 37 s on 16 vCPUs (AMD EPYC).", "Together these used 70 vCPU-minutes."]}}